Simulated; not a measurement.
{"formula": "RbCrO3Cl", "space_group": "P2_1/c", "property": "infrared spectrum", "method": {"name": "r²SCAN, from the harmonic vibrations at Γ and the Born charges", "program": "dft", "known_error": "In our tests of r²SCAN on 200 measured infrared and Raman lines of 41 crystals, half of the frequencies were within 1.6% and nine in ten within 7%, soft ones worst, but no intensity was compared with a measurement."}, "notes": ["By symmetry, the optical modes are 18Ag + 18Bg, seen in Raman spectra alone; and 17Au + 16Bu, seen in infrared spectra alone.", "Only a few kinds of bond are examined in naming a mode's motion, so it may also stretch others.", "The lines are at their harmonic, transverse frequencies. Stability away from Γ wasn't calculated. Intensities are areas, averaged over directions and for a mole of the formula as it's written. A relative one has the largest as 100, and is null where symmetry forbids the line. Brackets give the direction of the field that is absorbed. Only the main shares of the kinetic energy are given.", "The remaining notes are on the crystal's structure and ground state.", "In a chromate or an alkali metal's vanadate, the gap in r²SCAN can be too wide, as four were by 15 to 23% in our tests."], "values": {"infrared_active_lines": 33, "strongest_line_cm-1": 1005, "its_intensity_km_per_mol": 499, "total_intensity_km_per_mol": 1456, "highest_polar_longitudinal_frequency_cm-1": 1045, "lines": [{"frequency_cm-1": 30, "symmetry": "Au (∥ b)", "relative_intensity": 0, "raman_active": false, "kinetic_energy": "Rb 60%, O 32%"}, {"frequency_cm-1": 37, "symmetry": "Bg", "relative_intensity": null, "raman_active": true, "kinetic_energy": "Rb 64%, O 30%"}, {"frequency_cm-1": 39, "symmetry": "Ag", "relative_intensity": null, "raman_active": true, "kinetic_energy": "Cl 35%, Rb 26%, O 24%"}, {"frequency_cm-1": 42, "symmetry": "Bg", "relative_intensity": null, "raman_active": true, "kinetic_energy": "O 44%, Cr 26%, Cl 25%", "motion": "shifts CrO₃ groups"}, {"frequency_cm-1": 49, "symmetry": "Bg", "relative_intensity": null, "raman_active": true, "kinetic_energy": "Rb 49%, Cr 19%, O 19%"}, {"frequency_cm-1": 49, "symmetry": "Ag", "relative_intensity": null, "raman_active": true, "kinetic_energy": "Rb 36%, Cl 27%, Cr 20%"}, {"frequency_cm-1": 51, "symmetry": "Bu (⊥ b)", "relative_intensity": 1, "raman_active": false, "kinetic_energy": "Rb 43%, O 26%, Cr 16%"}, {"frequency_cm-1": 58, "symmetry": "Ag", "relative_intensity": null, "raman_active": true, "kinetic_energy": "Rb 77%"}, {"frequency_cm-1": 62, "symmetry": "Bu (⊥ b)", "relative_intensity": 2, "raman_active": false, "kinetic_energy": "Cl 44%, Rb 29%, O 16%"}, {"frequency_cm-1": 64, "symmetry": "Au (∥ b)", "relative_intensity": 0, "raman_active": false, "kinetic_energy": "Cl 49%, Rb 18%, O 18%"}, {"frequency_cm-1": 64, "symmetry": "Bg", "relative_intensity": null, "raman_active": true, "kinetic_energy": "Cl 62%, O 17%"}, {"frequency_cm-1": 65, "symmetry": "Ag", "relative_intensity": null, "raman_active": true, "kinetic_energy": "Rb 50%, Cl 28%, O 19%"}, {"frequency_cm-1": 71, "symmetry": "Au (∥ b)", "relative_intensity": 0, "raman_active": false, "kinetic_energy": "Rb 33%, O 28%, Cr 23%"}, {"frequency_cm-1": 72, "symmetry": "Bu (⊥ b)", "relative_intensity": 3, "raman_active": false, "kinetic_energy": "Cl 42%, Rb 33%, O 19%"}, {"frequency_cm-1": 73, "symmetry": "Ag", "relative_intensity": null, "raman_active": true, "kinetic_energy": "O 49%, Cr 25%, Cl 20%", "motion": "shifts CrO₃ groups"}, {"frequency_cm-1": 73, "symmetry": "Bg", "relative_intensity": null, "raman_active": true, "kinetic_energy": "Cl 34%, Rb 25%, O 23%"}, {"frequency_cm-1": 76, "symmetry": "Au (∥ b)", "relative_intensity": 0, "raman_active": false, "kinetic_energy": "O 50%, Cl 35%"}, {"frequency_cm-1": 81, "symmetry": "Au (∥ b)", "relative_intensity": 1, "raman_active": false, "kinetic_energy": "Cl 34%, O 32%, Rb 23%"}, {"frequency_cm-1": 82, "symmetry": "Bg", "relative_intensity": null, "raman_active": true, "kinetic_energy": "O 73%", "motion": "turns CrO₃ groups"}, {"frequency_cm-1": 85, "symmetry": "Ag", "relative_intensity": null, "raman_active": true, "kinetic_energy": "O 42%, Cr 28%, Cl 18%", "motion": "shifts CrO₃ groups"}, {"frequency_cm-1": 88, "symmetry": "Ag", "relative_intensity": null, "raman_active": true, "kinetic_energy": "Cl 38%, Rb 37%"}, {"frequency_cm-1": 90, "symmetry": "Bu (⊥ b)", "relative_intensity": 2, "raman_active": false, "kinetic_energy": "Rb 49%, Cl 35%"}, {"frequency_cm-1": 91, "symmetry": "Bg", "relative_intensity": null, "raman_active": true, "kinetic_energy": "Rb 49%, Cl 30%"}, {"frequency_cm-1": 92, "symmetry": "Au (∥ b)", "relative_intensity": 0, "raman_active": false, "kinetic_energy": "O 39%, Cl 35%, Rb 19%"}, {"frequency_cm-1": 99, "symmetry": "Bu (⊥ b)", "relative_intensity": 0, "raman_active": false, "kinetic_energy": "O 70%", "motion": "turns CrO₃ groups"}, {"frequency_cm-1": 100, "symmetry": "Au (∥ b)", "relative_intensity": 0, "raman_active": false, "kinetic_energy": "Rb 53%, O 27%, Cr 17%"}, {"frequency_cm-1": 101, "symmetry": "Ag", "relative_intensity": null, "raman_active": true, "kinetic_energy": "Rb 36%, O 33%, Cr 20%"}, {"frequency_cm-1": 104, "symmetry": "Bg", "relative_intensity": null, "raman_active": true, "kinetic_energy": "Rb 45%, O 32%, Cr 19%"}, {"frequency_cm-1": 104, "symmetry": "Au (∥ b)", "relative_intensity": 8, "raman_active": false, "kinetic_energy": "Rb 48%, O 34%, Cr 16%"}, {"frequency_cm-1": 106, "symmetry": "Bu (⊥ b)", "relative_intensity": 5, "raman_active": false, "kinetic_energy": "Rb 39%, O 31%, Cr 17%"}, {"frequency_cm-1": 106, "symmetry": "Bg", "relative_intensity": null, "raman_active": true, "kinetic_energy": "Rb 41%, O 31%, Cr 20%"}, {"frequency_cm-1": 108, "symmetry": "Bu (⊥ b)", "relative_intensity": 0, "raman_active": false, "kinetic_energy": "O 64%"}, {"frequency_cm-1": 115, "symmetry": "Ag", "relative_intensity": null, "raman_active": true, "kinetic_energy": "O 78%, Rb 19%", "motion": "turns CrO₃ groups"}, {"frequency_cm-1": 215, "symmetry": "Bu (⊥ b)", "relative_intensity": 0, "raman_active": false, "kinetic_energy": "O 71%, Cl 17%", "motion": "turns CrO₃ groups"}, {"frequency_cm-1": 216, "symmetry": "Ag", "relative_intensity": null, "raman_active": true, "kinetic_energy": "O 69%, Cl 17%", "motion": "turns CrO₃ groups"}, {"frequency_cm-1": 221, "symmetry": "Bg", "relative_intensity": null, "raman_active": true, "kinetic_energy": "O 69%, Cl 19%", "motion": "turns CrO₃ groups"}, {"frequency_cm-1": 221, "symmetry": "Au (∥ b)", "relative_intensity": 0, "raman_active": false, "kinetic_energy": "O 69%, Cl 18%", "motion": "turns CrO₃ groups"}, {"frequency_cm-1": 229, "symmetry": "Ag", "relative_intensity": null, "raman_active": true, "kinetic_energy": "O 72%, Cl 18%", "motion": "turns CrO₃ groups"}, {"frequency_cm-1": 237, "symmetry": "Bg", "relative_intensity": null, "raman_active": true, "kinetic_energy": "O 71%, Cl 16%", "motion": "turns CrO₃ groups"}, {"frequency_cm-1": 238, "symmetry": "Au (∥ b)", "relative_intensity": 0, "raman_active": false, "kinetic_energy": "O 73%", "motion": "turns CrO₃ groups"}, {"frequency_cm-1": 242, "symmetry": "Bu (⊥ b)", "relative_intensity": 0, "raman_active": false, "kinetic_energy": "O 74%", "motion": "turns CrO₃ groups"}, {"frequency_cm-1": 313, "symmetry": "Au (∥ b)", "relative_intensity": 0, "raman_active": false, "kinetic_energy": "O 55%, Cl 44%"}, {"frequency_cm-1": 319, "symmetry": "Ag", "relative_intensity": null, "raman_active": true, "kinetic_energy": "O 55%, Cl 45%"}, {"frequency_cm-1": 323, "symmetry": "Bg", "relative_intensity": null, "raman_active": true, "kinetic_energy": "O 54%, Cl 46%"}, {"frequency_cm-1": 325, "symmetry": "Bu (⊥ b)", "relative_intensity": 0, "raman_active": false, "kinetic_energy": "O 56%, Cl 43%"}, {"frequency_cm-1": 386, "symmetry": "Ag", "relative_intensity": null, "raman_active": true, "kinetic_energy": "O 88%", "motion": "bends CrO₃ groups"}, {"frequency_cm-1": 386, "symmetry": "Bu (⊥ b)", "relative_intensity": 0, "raman_active": false, "kinetic_energy": "O 87%", "motion": "bends CrO₃ groups"}, {"frequency_cm-1": 391, "symmetry": "Au (∥ b)", "relative_intensity": 0, "raman_active": false, "kinetic_energy": "O 89%", "motion": "bends CrO₃ groups"}, {"frequency_cm-1": 391, "symmetry": "Bg", "relative_intensity": null, "raman_active": true, "kinetic_energy": "O 88%", "motion": "bends CrO₃ groups"}, {"frequency_cm-1": 398, "symmetry": "Ag", "relative_intensity": null, "raman_active": true, "kinetic_energy": "O 87%", "motion": "bends CrO₃ groups"}, {"frequency_cm-1": 399, "symmetry": "Bu (⊥ b)", "relative_intensity": 0, "raman_active": false, "kinetic_energy": "O 86%", "motion": "bends CrO₃ groups"}, {"frequency_cm-1": 400, "symmetry": "Au (∥ b)", "relative_intensity": 0, "raman_active": false, "kinetic_energy": "O 87%", "motion": "bends CrO₃ groups"}, {"frequency_cm-1": 403, "symmetry": "Bg", "relative_intensity": null, "raman_active": true, "kinetic_energy": "O 88%", "motion": "bends CrO₃ groups"}, {"frequency_cm-1": 467, "symmetry": "Bu (⊥ b)", "relative_intensity": 22, "raman_active": false, "kinetic_energy": "Cr 52%, Cl 27%, O 21%", "motion": "bends CrO₃ groups"}, {"frequency_cm-1": 467, "symmetry": "Au (∥ b)", "relative_intensity": 8, "raman_active": false, "kinetic_energy": "Cr 52%, Cl 27%, O 20%", "motion": "bends CrO₃ groups"}, {"frequency_cm-1": 473, "symmetry": "Bg", "relative_intensity": null, "raman_active": true, "kinetic_energy": "Cr 52%, Cl 25%, O 23%", "motion": "bends CrO₃ groups"}, {"frequency_cm-1": 480, "symmetry": "Ag", "relative_intensity": null, "raman_active": true, "kinetic_energy": "Cr 51%, Cl 26%, O 23%", "motion": "bends CrO₃ groups"}, {"frequency_cm-1": 978, "symmetry": "Bg", "relative_intensity": null, "raman_active": true, "kinetic_energy": "O 89%", "motion": "stretches Cr–O symmetrically"}, {"frequency_cm-1": 978, "symmetry": "Bu (⊥ b)", "relative_intensity": 34, "raman_active": false, "kinetic_energy": "O 89%", "motion": "stretches Cr–O symmetrically"}, {"frequency_cm-1": 980, "symmetry": "Au (∥ b)", "relative_intensity": 0, "raman_active": false, "kinetic_energy": "O 90%", "motion": "stretches Cr–O symmetrically"}, {"frequency_cm-1": 984, "symmetry": "Ag", "relative_intensity": null, "raman_active": true, "kinetic_energy": "O 87%", "motion": "stretches Cr–O"}, {"frequency_cm-1": 989, "symmetry": "Ag", "relative_intensity": null, "raman_active": true, "kinetic_energy": "O 70%, Cr 30%", "motion": "stretches Cr–O antisymmetrically"}, {"frequency_cm-1": 1000, "symmetry": "Au (∥ b)", "relative_intensity": 64, "raman_active": false, "kinetic_energy": "O 67%, Cr 33%", "motion": "stretches Cr–O antisymmetrically"}, {"frequency_cm-1": 1005, "symmetry": "Bu (⊥ b)", "relative_intensity": 100, "raman_active": false, "kinetic_energy": "O 68%, Cr 32%", "motion": "stretches Cr–O antisymmetrically"}, {"frequency_cm-1": 1008, "symmetry": "Ag", "relative_intensity": null, "raman_active": true, "kinetic_energy": "O 68%, Cr 32%", "motion": "stretches Cr–O antisymmetrically"}, {"frequency_cm-1": 1011, "symmetry": "Bg", "relative_intensity": null, "raman_active": true, "kinetic_energy": "O 68%, Cr 32%", "motion": "stretches Cr–O antisymmetrically"}, {"frequency_cm-1": 1018, "symmetry": "Bu (⊥ b)", "relative_intensity": 17, "raman_active": false, "kinetic_energy": "O 69%, Cr 31%", "motion": "stretches Cr–O antisymmetrically"}, {"frequency_cm-1": 1023, "symmetry": "Au (∥ b)", "relative_intensity": 21, "raman_active": false, "kinetic_energy": "O 68%, Cr 32%", "motion": "stretches Cr–O antisymmetrically"}, {"frequency_cm-1": 1025, "symmetry": "Bg", "relative_intensity": null, "raman_active": true, "kinetic_energy": "O 68%, Cr 32%", "motion": "stretches Cr–O antisymmetrically"}]}, "structure": {"cell": {"a": 8.038, "b": 7.583, "c": 8.023, "beta": 90.9}, "sites": [["Rb", "4e", 0.1833, 0.1446, 0.1353], ["Cr", "4e", 0.2223, 0.6275, 0.1299], ["Cl", "4e", 0.4521, 0.7213, 0.6411], ["O", "4e", 0.0718, 0.7341, 0.6178], ["O", "4e", 0.2072, 0.5113, 0.2953], ["O", "4e", 0.2233, 0.5011, 0.9707]], "relaxed_in": "r²SCAN", "starting_structure": "a measured one from the Crystallography Open Database"}, "ground_state": {"method": "r²SCAN", "program": "dft", "energy_above_hull_meV_per_atom": 5, "magnetic_order": "none"}, "notes_on_the_results": {"notes": ["The Born charges, as means over directions and each element's atoms, are 1.39 for Rb, 2.49 for Cr, −0.67 for Cl and −1.07 for O. A line's dipole needn't follow from the mean Born charges, since their principal values run from −1.44 to −0.25 for Cl and from −2.23 to −0.39 for O."]}, "run_times": {"this_property": ["r²SCAN DFPT Γ-point phonons, permittivity and Born charges with their ground state (24 atoms, 3×3×3 k-mesh, further k-points of its own for the field's response): 56 s on 16 vCPUs (AMD EPYC)."]}}